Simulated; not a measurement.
{"formula": "CuGaTe2", "space_group": "I-42d", "property": "the thermal expansion, the Grüneisen parameter, and the volume and bulk modulus when warm", "method": {"name": "quasi-harmonic phonons, starting from the crystal as relaxed in r²SCAN+rVV10", "program": "The DFT code; the learned potential PET-OMAD; the learned potential PET-MAD; the learned potential PET-OMat", "settings": {"functional": "PBEsol", "axes": false}, "run_in": "PBEsol", "by_quantity": ["bulk modulus: PBEsol, Reuss's bound at 300 K, on the crystal relaxed again in that", "Grüneisen parameter: PBEsol, quasi-harmonic to first order, at 300 K, on the crystal relaxed again in that", "heat capacity: PBEsol, quasi-harmonic to first order, at constant pressure, with the electrons' part, if any, at 300 K, on the crystal relaxed again in that", "linear thermal expansion: PBEsol, quasi-harmonic to first order, at 300 K, on the crystal relaxed again in that; a mean over directions", "mean linear thermal expansion: PBEsol, quasi-harmonic to first order, on the crystal relaxed again in that; a mean over directions"], "in_general": "Phonons at a few wavevectors are calculated with the crystal pulled and pushed, after relaxing it in the chosen functional. Grüneisen's relation gives the expansion, at the volume of 0 K. Further anharmonicity and magnetic disorder are left out. For 50 simple crystals at 300 K, PBEsol and r²SCAN were typically 5–10% off measurement, and one time in ten a quarter off (Adachi, 2009; Corruccini and Gniewek, 1961; others). The DFT code gives the forces and stresses. Our own scripts take the compliance and the phonons by finite differences, and sum over the modes. Learned potentials, on structures that they relaxed, usually guide the choice of wavevectors and swelling.", "caveats": ["Learned potentials only chose its wavevectors and screened its stability.", "Here the full approximation takes each frequency as a straight line in the strain. In our test on seven cubic crystals, a fifth to a third of its rise over the first-order value came from that simplification.", "This first-order formula was chosen here over the full quasi-harmonic one because it matched measured expansions better, and this crystal may have been among those compared."]}, "caution": "Some of these results are doubtful; see the notes after them.", "structure": {"cell": {"a": 6.002, "c": 11.954}, "sites": [["Cu", "4a", 0, 0, 0], ["Ga", "4b", 0, 0, 0.5], ["Te", "8d", 0.2382, 0.25, 0.125]], "relaxed_in": "r²SCAN+rVV10", "starting_structure": "a calculated one from the Materials Project"}, "values": {"mean_linear_thermal_expansion_at_300_K_by_PBEsol_in_10⁻⁶/K": 9.0, "mean_linear_thermal_expansion_from_300_to_1000_K_by_PBEsol_in_10⁻⁶/K": 9.4, "mean_Grüneisen_parameter_at_300_K_by_PBEsol": 1.01, "thermal_pressure_coefficient_at_300_K_by_PBEsol_in_MPa/K": 1.49, "Reuss_bulk_modulus_at_300_K_by_PBEsol_in_GPa": "54.2 (and 56.4 at 0 K without vibrations)", "heat_capacity_at_constant_pressure_at_300_K_by_PBEsol_in_J/(K·mol_of_atoms)": 24.2, "volume_at_300_K_with_vibrations_by_PBEsol_in_Å³_per_atom": "27.0 (and 26.75 without them)", "mean_linear_thermal_expansion_at_300_K_in_the_full_quasi-harmonic_approximation_by_PBEsol_in_10⁻⁶/K": 9.5, "share_of_the_positive_part_of_the_expansion_at_300_K_that_modes_with_a_negative_Grüneisen_parameter_cancel_by_PBEsol_in_%": 14}, "notes_on_the_results": {"notes": ["Thermal expansion, quasi-harmonic to first order, in the DFT code with PBEsol, after relaxing the crystal again in that method, to 26.75 Å³ per atom. The phonons are frozen waves at 3 special wavevectors, in supercells of up to 32 atoms, with the crystal pulled and pushed by up to 0.8%. As a check, another set that samples the zone more coarsely (3 special wavevectors, in supercells of up to 32 atoms) gives a mean coefficient of 8.8 × 10⁻⁶/K and a mean Grüneisen parameter of 0.99. Both sets were chosen by the learned potentials PET-OMAD and PET-MAD, which give 9.1 and 8.2 × 10⁻⁶/K for the mean coefficient, on structures that the potentials relaxed and DFT didn't.", "At 300 K the mean linear coefficient is 9.0 × 10⁻⁶/K. The mean coefficient is 5.4 at 100 K, 8.3 at 200 K, 9.2 at 400 K, 9.4 at 500 K, 9.5 at 700 K, 9.5 at 1000 K and 9.5 at 1300 K, and averages 9.4 from 300 to 1000 K. The modes and the stiffness are kept as at 0 K, so a real crystal's coefficient usually rises further when hot.", "At 300 K the coefficient is the mean Grüneisen parameter, 1.01, times the heat capacity, 1.48 J/(K cm³), over three times the bulk modulus, 55.5 GPa by Reuss's bound, all at the volume that zero-point motion gives at 0 K. The first two multiply to the thermal pressure coefficient, by which the pressure rises at fixed volume: 1.49 MPa/K. The full quasi-harmonic approximation, which lets the crystal soften as it swells, gives 9.5 × 10⁻⁶/K, and in insulators tends to overshoot. Here the full approximation takes each frequency as a straight line in the strain. In our test on seven cubic crystals, a fifth to a third of its rise over the first-order value came from that simplification.", "The lowest third of the modes, at 57 cm⁻¹ on average and with 60% of their kinetic energy on Te, have a Grüneisen parameter of −0.43, and add −1.3 × 10⁻⁶/K to the mean coefficient. For the middle third (143 cm⁻¹, 53% on Te) those are 1.75 and 5.2, and for the highest (196 cm⁻¹, 49% on Ga) 1.78 and 5.1. In the coarser set of wavevectors the parameters differ from these by up to 0.06, and the frequencies by up to 1%. Modes with a negative Grüneisen parameter cancel 14% of what the rest adds. In the coarser set that share is 16%.", "Zero-point motion changes the static crystal's volume by +0.39%, and warming to 300 K by a further +0.53%, which makes 27.00 Å³ per atom. That takes the bulk modulus from the static crystal's 56.4 GPa to 54.2. The heat capacity at 300 K is 24.0 J/(K·mol of atoms) at constant volume, and 24.2 at constant pressure.", "The calculated modes' frequencies follow, in cm⁻¹ at the volume of 0 K, with each one's Grüneisen parameter under an even pressure in brackets. At q = (1/4, 0, 1/4), which stands for 25.0% of the zone: 28 (−0.08), 35 (0.17), 57 (0.79), 57 (−0.42), 62 (−0.62), 65 (−0.72), 70 (−0.59), 73 (−0.20), 81 (−0.13), 125 (1.49), 132 (1.51), 135 (1.63), 157 (2.18), 161 (2.11), 166 (2.06), 179 (2.39), 180 (2.39), 182 (2.29), 192 (1.69), 195 (1.82), 196 (1.68), 202 (1.61), 206 (1.49), 213 (1.32). At q = (1/4, 0, 3/4), which stands for 25.0% of the zone: 39 (−0.33), 52 (0.06), 56 (−0.86), 56 (−0.91), 60 (−0.98), 61 (−0.87), 64 (−0.42), 74 (−0.43), 85 (1.31), 113 (1.44), 127 (1.60), 139 (1.61), 158 (2.15), 165 (2.14), 174 (2.23), 178 (2.36), 179 (2.40), 181 (2.33), 192 (1.75), 195 (1.80), 198 (1.52), 203 (1.50), 209 (1.42), 213 (1.31). At q = (1/2, 1/4, 1/4), which stands for 50.0% of the zone: 45 (−1.03), 48 (−0.62), 51 (−0.89), 54 (−0.35), 57 (−0.10), 62 (−0.52), 65 (−0.10), 77 (−0.07), 103 (1.33), 120 (1.18), 128 (1.37), 128 (1.19), 160 (2.25), 163 (2.27), 169 (2.24), 176 (2.29), 181 (2.33), 181 (2.34), 192 (1.71), 196 (1.78), 197 (1.62), 204 (1.55), 205 (1.54), 211 (1.34). Here q is in the reciprocal axes of the conventional cell.", "In DFT the crystal is stable at the wavevectors that were calculated, near the volume that zero-point motion gives it, and hasn't been tested elsewhere. It is stable throughout the zone in the learned potentials PET-OMAD, PET-MAD and PET-OMat, on structures that the potentials relaxed and DFT didn't. Left out are defects, melting and other changes of phase, and any anharmonicity beyond the modes' shift with strain."]}, "run_times": {"this_calculation": ["PBEsol single point, 13 runs (8 atoms): from 4 s (75 k-points) to 9 s (245 k-points) on 4 vCPUs (AMD EPYC), summing to 1.7 min.", "PBEsol single point, 126 runs (32 atoms): from 59 s (64 k-points) to 4.1 min (72 k-points) on 16 vCPUs, summing to 3.5 h.", "PBEsol relaxation (8 atoms, 5×5×5 k-mesh, 4 steps): 20 s on 4 vCPUs (AMD EPYC).", "The learned potential PET-OMAD, relaxation, and quasi-harmonic phonons in supercells (8-atom unit cell): 50 s on 4 vCPUs (Intel Xeon).", "The learned potential PET-MAD, relaxation, and quasi-harmonic phonons in supercells (8-atom unit cell): 78 s on 4 vCPUs (Intel Xeon).", "The learned potential PET-OMat, relaxation, and quasi-harmonic phonons in supercells (8-atom unit cell): 49 s on 4 vCPUs (Intel Xeon).", "Together these used 56 vCPU-hours."]}}